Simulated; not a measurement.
{"material": "amorphous Nb₀.₈La₀.₂O₂.₃ on GaN", "family": "amorphous insulators on GaN and silicon carbide", "design": {"channel": "GaN", "host": "Nb", "guest": "La", "share": 0.2, "nitrogen": 0}, "what": "one periodic stack of amorphous Nb₀.₈La₀.₂O₂.₃ and GaN(0001), with two interfaces", "formula": "Ga120La6Nb24H18N120O78", "method": "Quenched from the melt with the learned potential PET-MAD, and partly relaxed in r²SCAN with the channel's inner planes held. The barriers use this stack's line-up, HSE06 edges for the channel, and dielectric-dependent PBE0 edges for the vibrating glass. The channel is two mirrored halves, whose backs are capped with hydrogen and face each other across a gap.", "check_against_measurements": {"summary": "Barriers for holes were compared with 18 photoemission values from three groups, mostly of simple oxides on GaN. A change of insulator within one group's values was 0.63 eV off, against 1.03 eV for predicting no change, but among the metal oxides alone it was hardly better than predicting no change. Barriers for electrons failed the same check (1.6 eV off, no better than no change), and oxynitrides, the interface's own dipole and the other properties are unchecked.", "properties": {"barrier for holes": {"bar": "missed, with an error in a change of 0.63 eV, where 0.5 was allowed and predicting no change gives 1.03", "least_change_taken_as_resolved": "0.65 eV"}}, "failed": {"barrier for electrons": "an error in a change of 1.63 eV, against a bar of 0.50 and 1.60 for predicting no change"}}, "known_limit": "Against 12 measured cases on GaN and SiC, ten of this method's conduction edges were within about 0.8 eV, as often high as low. MgO's was about 3 eV too low, and that of an oxide of Al and Ti 1.5 eV too high. So a change in the barrier for electrons between insulators was no better than predicting none.", "caveats": ["By our own rule, a cell is partly crystallised if its cations' strongest Bragg peak is over half a perfect crystal's. Glassy ones have 0.15 to 0.4 of it, and some lie between.", "The hybrid's gaps of these glasses can miss those of real films by about 2 eV either way. Silica's is 9.9 eV against a measured 8.9 (Afanas'ev and Stesmans, 2000), and MgO's barriers on GaN are 2.3 eV for holes and 0.1 for electrons, against a measured 1.2 and 2.8 (Supardan and colleagues, 2019)."], "quench_ps": 13.8, "partly_crystallised": false, "strongest_bragg_peak_of_the_cations": 0.259, "barriers_ev": {"electrons": 1.126, "holes": 0.981}, "r2scan_gap_at_one_k_point_ev": 2.429, "largest_force_left_ev_angstrom": 0.257, "structure_from_learned_potential": {"lattice_angstrom": [[9.567, 5.524, 0.0], [-9.567, 5.524, 0.0], [0.0, 0.0, 47.098]], "sites_fractional": [["Ga", 0.0017, 0.5031, 0.5944], ["Ga", 0.1679, 0.8354, 0.5959], ["Ga", 0.0025, 0.0044, 0.5955], ["Ga", 0.1674, 0.3354, 0.5942], ["Ga", 0.3351, 0.6702, 0.5965], ["Ga", 0.3332, 0.1707, 0.5962], ["Ga", 0.5012, 0.5024, 0.5965], ["Ga", 0.6664, 0.8369, 0.5965], ["Ga", 0.5031, 0.0054, 0.5968], ["Ga", 0.6696, 0.3386, 0.5938], ["Ga", 0.8341, 0.6708, 0.595], ["Ga", 0.8335, 0.1715, 0.5951], ["N", 0.1697, 0.6705, 0.5825], ["N", 0.3348, 0.0037, 0.5835], ["N", 0.167, 0.1689, 0.5815], ["N", 0.3348, 0.5024, 0.5825], ["N", 0.5007, 0.8385, 0.5826], ["N", 0.5005, 0.3368, 0.5825], ["N", 0.6666, 0.6694, 0.5825], ["N", 0.8341, 0.0029, 0.5833], ["N", 0.6672, 0.1699, 0.5813], ["N", 0.8363, 0.5058, 0.5818], ["N", 0.0021, 0.8373, 0.5818], ["N", 0.0011, 0.3356, 0.5811], ["Ga", 0.1676, 0.6674, 0.5408], ["Ga", 0.3338, 0.0006, 0.5412], ["Ga", 0.1666, 0.1666, 0.5403], ["Ga", 0.3338, 0.5006, 0.5408], ["Ga", 0.5001, 0.8343, 0.5411], ["Ga", 0.4996, 0.3339, 0.5407], ["Ga", 0.6665, 0.667, 0.5409], ["Ga", 0.8334, 0.0001, 0.541], ["Ga", 0.6665, 0.1665, 0.5403], ["Ga", 0.834, 0.501, 0.5402], ["Ga", 0.0005, 0.834, 0.5405], ["Ga", 0.0, 0.3333, 0.5401], ["N", 0.0, 0.5, 0.527], ["N", 0.1667, 0.8333, 0.527], ["N", 0.0, 0.0, 0.527], ["N", 0.1667, 0.3333, 0.527], ["N", 0.3333, 0.6667, 0.527], ["N", 0.3333, 0.1667, 0.527], ["N", 0.5, 0.5, 0.527], ["N", 0.6667, 0.8333, 0.527], ["N", 0.5, 0.0, 0.527], ["N", 0.6667, 0.3333, 0.527], ["N", 0.8333, 0.6667, 0.527], ["N", 0.8333, 0.1667, 0.527], ["Ga", 0.0, 0.5, 0.4854], ["Ga", 0.1667, 0.8333, 0.4854], ["Ga", 0.0, 0.0, 0.4854], ["Ga", 0.1667, 0.3333, 0.4854], ["Ga", 0.3333, 0.6667, 0.4854], ["Ga", 0.3333, 0.1667, 0.4854], ["Ga", 0.5, 0.5, 0.4854], ["Ga", 0.6667, 0.8333, 0.4854], ["Ga", 0.5, 0.0, 0.4854], ["Ga", 0.6667, 0.3333, 0.4854], ["Ga", 0.8333, 0.6667, 0.4854], ["Ga", 0.8333, 0.1667, 0.4854], ["N", 0.1667, 0.6667, 0.4718], ["N", 0.3333, 1.0, 0.4718], ["N", 0.1667, 0.1667, 0.4718], ["N", 0.3333, 0.5, 0.4718], ["N", 0.5, 0.8333, 0.4718], ["N", 0.5, 0.3333, 0.4718], ["N", 0.6667, 0.6667, 0.4718], ["N", 0.8333, 1.0, 0.4718], ["N", 0.6667, 0.1667, 0.4718], ["N", 0.8333, 0.5, 0.4718], ["N", 0.0, 0.8333, 0.4718], ["N", 1.0, 0.3333, 0.4718], ["Ga", 0.1667, 0.6667, 0.4303], ["Ga", 0.3333, 1.0, 0.4303], ["Ga", 0.1667, 0.1667, 0.4303], ["Ga", 0.3333, 0.5, 0.4303], ["Ga", 0.5, 0.8333, 0.4303], ["Ga", 0.5, 0.3333, 0.4303], ["Ga", 0.6667, 0.6667, 0.4303], ["Ga", 0.8333, 1.0, 0.4303], ["Ga", 0.6667, 0.1667, 0.4303], ["Ga", 0.8333, 0.5, 0.4303], ["Ga", 0.0, 0.8333, 0.4303], ["Ga", 1.0, 0.3333, 0.4303], ["N", 0.0, 0.5, 0.4167], ["N", 0.1667, 0.8333, 0.4167], ["N", 0.0, 0.0, 0.4167], ["N", 0.1667, 0.3333, 0.4167], ["N", 0.3333, 0.6667, 0.4167], ["N", 0.3333, 0.1667, 0.4167], ["N", 0.5, 0.5, 0.4167], ["N", 0.6667, 0.8333, 0.4167], ["N", 0.5, 0.0, 0.4167], ["N", 0.6667, 0.3333, 0.4167], ["N", 0.8333, 0.6667, 0.4167], ["N", 0.8333, 0.1667, 0.4167], ["Ga", 0.0, 0.5, 0.3752], ["Ga", 0.1667, 0.8333, 0.3752], ["Ga", 0.0, 0.0, 0.3752], ["Ga", 0.1667, 0.3333, 0.3752], ["Ga", 0.3333, 0.6667, 0.3752], ["Ga", 0.3333, 0.1667, 0.3752], ["Ga", 0.5, 0.5, 0.3752], ["Ga", 0.6667, 0.8333, 0.3752], ["Ga", 0.5, 0.0, 0.3752], ["Ga", 0.6667, 0.3333, 0.3752], ["Ga", 0.8333, 0.6667, 0.3752], ["Ga", 0.8333, 0.1667, 0.3752], ["N", 0.1667, 0.6667, 0.3616], ["N", 0.3333, 1.0, 0.3616], ["N", 0.1667, 0.1667, 0.3616], ["N", 0.3333, 0.5, 0.3616], ["N", 0.5, 0.8333, 0.3616], ["N", 0.5, 0.3333, 0.3616], ["N", 0.6667, 0.6667, 0.3616], ["N", 0.8333, 1.0, 0.3616], ["N", 0.6667, 0.1667, 0.3616], ["N", 0.8333, 0.5, 0.3616], ["N", 0.0, 0.8333, 0.3616], ["N", 1.0, 0.3333, 0.3616], ["H", 0.3333, 1.0, 0.3399], ["H", 0.1667, 0.1667, 0.3399], ["H", 0.3333, 0.5, 0.3399], ["H", 0.5, 0.8333, 0.3399], ["H", 0.6667, 0.6667, 0.3399], ["H", 0.6667, 0.1667, 0.3399], ["H", 0.8333, 0.5, 0.3399], ["H", 0.0, 0.8333, 0.3399], ["H", 1.0, 0.3333, 0.3399], ["Ga", 0.0005, 0.5011, 0.9981], ["Ga", 0.1674, 0.8338, 0.0001], ["Ga", 0.0065, 0.0055, 0.9987], ["Ga", 0.1692, 0.3326, 0.9986], ["Ga", 0.3353, 0.6652, 0.0007], ["Ga", 0.336, 0.1664, 0.0016], ["Ga", 0.499, 0.4987, 0.0014], ["Ga", 0.6683, 0.834, 0.9995], ["Ga", 0.4998, 0.9981, 0.9995], ["Ga", 0.6691, 0.3344, 0.0026], ["Ga", 0.8344, 0.6683, 0.0013], ["Ga", 0.8348, 0.1693, 0.9996], ["N", 0.1669, 0.6653, 0.0128], ["N", 0.3343, 0.9981, 0.0135], ["N", 0.1696, 0.1685, 0.0142], ["N", 0.3323, 0.4977, 0.0137], ["N", 0.5022, 0.8334, 0.014], ["N", 0.5015, 0.3328, 0.0146], ["N", 0.6668, 0.668, 0.0138], ["N", 0.8363, 0.0023, 0.0121], ["N", 0.666, 0.1645, 0.0136], ["N", 0.838, 0.5032, 0.0141], ["N", 0.0012, 0.8362, 0.0131], ["N", 0.0035, 0.3362, 0.0123], ["Ga", 0.1664, 0.666, 0.0547], ["Ga", 0.3337, 0.9995, 0.0551], ["Ga", 0.1667, 0.167, 0.0552], ["Ga", 0.3327, 0.4992, 0.0551], ["Ga", 0.5005, 0.8334, 0.0551], ["Ga", 0.4999, 0.3332, 0.0558], ["Ga", 0.6667, 0.6672, 0.0553], ["Ga", 0.834, 0.0003, 0.0544], ["Ga", 0.6664, 0.1656, 0.0552], ["Ga", 0.835, 0.5009, 0.0554], ["Ga", 0.0005, 0.8344, 0.0549], ["Ga", 0.0011, 0.3343, 0.0544], ["N", 0.0, 0.5, 0.0687], ["N", 0.1667, 0.8333, 0.0687], ["N", 0.0, 0.0, 0.0687], ["N", 0.1667, 0.3333, 0.0687], ["N", 0.3333, 0.6667, 0.0687], ["N", 0.3333, 0.1667, 0.0687], ["N", 0.5, 0.5, 0.0687], ["N", 0.6667, 0.8333, 0.0687], ["N", 0.5, 0.0, 0.0687], ["N", 0.6667, 0.3333, 0.0687], ["N", 0.8333, 0.6667, 0.0687], ["N", 0.8333, 0.1667, 0.0687], ["Ga", 0.0, 0.5, 0.1103], ["Ga", 0.1667, 0.8333, 0.1103], ["Ga", 0.0, 0.0, 0.1103], ["Ga", 0.1667, 0.3333, 0.1103], ["Ga", 0.3333, 0.6667, 0.1103], ["Ga", 0.3333, 0.1667, 0.1103], ["Ga", 0.5, 0.5, 0.1103], ["Ga", 0.6667, 0.8333, 0.1103], ["Ga", 0.5, 0.0, 0.1103], ["Ga", 0.6667, 0.3333, 0.1103], ["Ga", 0.8333, 0.6667, 0.1103], ["Ga", 0.8333, 0.1667, 0.1103], ["N", 0.1667, 0.6667, 0.1239], ["N", 0.3333, 1.0, 0.1239], ["N", 0.1667, 0.1667, 0.1239], ["N", 0.3333, 0.5, 0.1239], ["N", 0.5, 0.8333, 0.1239], ["N", 0.5, 0.3333, 0.1239], ["N", 0.6667, 0.6667, 0.1239], ["N", 0.8333, 1.0, 0.1239], ["N", 0.6667, 0.1667, 0.1239], ["N", 0.8333, 0.5, 0.1239], ["N", 0.0, 0.8333, 0.1239], ["N", 1.0, 0.3333, 0.1239], ["Ga", 0.1667, 0.6667, 0.1654], ["Ga", 0.3333, 1.0, 0.1654], ["Ga", 0.1667, 0.1667, 0.1654], ["Ga", 0.3333, 0.5, 0.1654], ["Ga", 0.5, 0.8333, 0.1654], ["Ga", 0.5, 0.3333, 0.1654], ["Ga", 0.6667, 0.6667, 0.1654], ["Ga", 0.8333, 1.0, 0.1654], ["Ga", 0.6667, 0.1667, 0.1654], ["Ga", 0.8333, 0.5, 0.1654], ["Ga", 0.0, 0.8333, 0.1654], ["Ga", 1.0, 0.3333, 0.1654], ["N", 0.0, 0.5, 0.179], ["N", 0.1667, 0.8333, 0.179], ["N", 0.0, 0.0, 0.179], ["N", 0.1667, 0.3333, 0.179], ["N", 0.3333, 0.6667, 0.179], ["N", 0.3333, 0.1667, 0.179], ["N", 0.5, 0.5, 0.179], ["N", 0.6667, 0.8333, 0.179], ["N", 0.5, 0.0, 0.179], ["N", 0.6667, 0.3333, 0.179], ["N", 0.8333, 0.6667, 0.179], ["N", 0.8333, 0.1667, 0.179], ["Ga", 0.0, 0.5, 0.2206], ["Ga", 0.1667, 0.8333, 0.2206], ["Ga", 0.0, 0.0, 0.2206], ["Ga", 0.1667, 0.3333, 0.2206], ["Ga", 0.3333, 0.6667, 0.2206], ["Ga", 0.3333, 0.1667, 0.2206], ["Ga", 0.5, 0.5, 0.2206], ["Ga", 0.6667, 0.8333, 0.2206], ["Ga", 0.5, 0.0, 0.2206], ["Ga", 0.6667, 0.3333, 0.2206], ["Ga", 0.8333, 0.6667, 0.2206], ["Ga", 0.8333, 0.1667, 0.2206], ["N", 0.1667, 0.6667, 0.2342], ["N", 0.3333, 1.0, 0.2342], ["N", 0.1667, 0.1667, 0.2342], ["N", 0.3333, 0.5, 0.2342], ["N", 0.5, 0.8333, 0.2342], ["N", 0.5, 0.3333, 0.2342], ["N", 0.6667, 0.6667, 0.2342], ["N", 0.8333, 1.0, 0.2342], ["N", 0.6667, 0.1667, 0.2342], ["N", 0.8333, 0.5, 0.2342], ["N", 0.0, 0.8333, 0.2342], ["N", 1.0, 0.3333, 0.2342], ["H", 0.3333, 1.0, 0.2558], ["H", 0.1667, 0.1667, 0.2558], ["H", 0.3333, 0.5, 0.2558], ["H", 0.5, 0.8333, 0.2558], ["H", 0.6667, 0.6667, 0.2558], ["H", 0.6667, 0.1667, 0.2558], ["H", 0.8333, 0.5, 0.2558], ["H", 0.0, 0.8333, 0.2558], ["H", 1.0, 0.3333, 0.2558], ["O", 0.133, 0.0638, 0.908], ["O", 0.9772, 0.7075, 0.9101], ["O", 0.0336, 0.0277, 0.9598], ["La", 0.7751, 0.9281, 0.8326], ["Nb", 0.5065, 0.6704, 0.655], ["Nb", 0.3451, 0.2704, 0.7627], ["O", 0.8318, 0.1983, 0.6341], ["O", 0.0801, 0.2876, 0.7297], ["Nb", 0.0688, 0.5528, 0.8194], ["Nb", 0.5467, 0.3906, 0.8143], ["Nb", 0.6576, 0.202, 0.6556], ["O", 0.1489, 0.8275, 0.6356], ["O", 0.7685, 0.6979, 0.8406], ["O", 0.2255, 0.0992, 0.7431], ["O", 0.6465, 0.8245, 0.6356], ["O", 0.8041, 0.7937, 0.7884], ["O", 0.587, 0.9976, 0.8542], ["O", 0.6432, 0.6955, 0.6875], ["O", 0.0113, 0.6585, 0.7876], ["Nb", 0.2006, 0.1964, 0.6629], ["Nb", 0.0346, 0.3747, 0.8729], ["O", 0.3142, 0.3377, 0.687], ["O", 0.8407, 0.1727, 0.7476], ["La", 0.5798, 0.4429, 0.7026], ["La", 0.7886, 0.5496, 0.8733], ["Nb", 0.0042, 0.8374, 0.6528], ["O", 0.0125, 0.4861, 0.6332], ["O", 0.15, 0.8122, 0.961], ["O", 0.177, 0.2709, 0.7801], ["O", 0.5474, 0.7775, 0.8225], ["O", 0.4961, 0.974, 0.9603], ["O", 0.7739, 0.981, 0.7025], ["Nb", 0.1156, 0.9977, 0.8619], ["Nb", 0.8865, 0.7231, 0.81], ["Nb", 0.8014, 0.3207, 0.9367], ["O", 0.8313, 0.2602, 0.6839], ["O", 0.5927, 0.7889, 0.7451], ["O", 0.1081, 0.4527, 0.6859], ["Nb", 0.0004, 0.2535, 0.7742], ["La", 0.387, 0.7562, 0.863], ["O", 0.1781, 0.311, 0.9596], ["O", 0.3544, 0.6663, 0.9618], ["O", 0.329, 0.1532, 0.9622], ["O", 0.5752, 0.2373, 0.6851], ["O", 0.126, 0.8007, 0.7371], ["O", 0.2232, 0.5958, 0.7403], ["O", 0.7288, 0.4931, 0.8049], ["O", 0.3909, 0.5408, 0.8681], ["O", 0.6611, 0.8373, 0.9594], ["Nb", 0.0559, 0.6074, 0.7508], ["O", 0.6784, 0.1634, 0.9139], ["O", 0.9662, 0.6192, 0.8393], ["O", 0.9693, 0.7918, 0.6912], ["O", 0.236, 0.1957, 0.8535], ["O", 0.3643, 0.4447, 0.7413], ["O", 0.0283, 0.4422, 0.7803], ["Nb", 0.7257, 0.7868, 0.7232], ["O", 0.9883, 0.5056, 0.9571], ["O", 0.1703, 0.0345, 0.6845], ["O", 0.9151, 0.5072, 0.7295], ["O", 0.0087, 0.3647, 0.8316], ["O", 0.5213, 0.3958, 0.8544], ["O", 0.5004, 0.3148, 0.7418], ["O", 0.0273, 0.9064, 0.8254], ["Nb", 0.6627, 0.5261, 0.9408], ["O", 0.7077, 0.4186, 0.9152], ["O", 0.1459, 0.3163, 0.6342], ["O", 0.6807, 0.3476, 0.6331], ["Nb", 0.3493, 0.3644, 0.8756], ["O", 0.9336, 0.9281, 0.7343], ["O", 0.3762, 0.3271, 0.913], ["O", 0.508, 0.4865, 0.9625], ["O", 0.4608, 0.47, 0.7953], ["O", 0.8715, 0.1682, 0.8689], ["Nb", 0.6986, 0.1571, 0.8736], ["O", 0.4246, 0.2207, 0.7951], ["O", 0.6907, 0.3599, 0.9638], ["O", 0.719, 0.6254, 0.7337], ["O", 0.5064, 0.5224, 0.6365], ["O", 0.3847, 0.6085, 0.6908], ["O", 0.7127, 0.3093, 0.8561], ["O", 0.3172, 0.1949, 0.6346], ["Nb", 0.8907, 0.1641, 0.7095], ["O", 0.8169, 0.6652, 0.9615], ["O", 0.3593, 0.6703, 0.6351], ["O", 0.835, 0.2106, 0.9612], ["La", 0.8939, 0.8753, 0.9233], ["O", 0.5284, 0.0437, 0.6358], ["O", 0.1431, 0.5648, 0.8626], ["Nb", 0.0078, 0.3457, 0.6551], ["Nb", 0.0933, 0.9373, 0.7214], ["O", 0.1559, 0.3305, 0.8888], ["O", 0.0223, 0.1815, 0.6778], ["Nb", 0.4952, 0.8227, 0.9425], ["O", 0.2159, 0.9174, 0.8678], ["O", 0.0225, 0.0036, 0.6354], ["O", 0.9352, 0.404, 0.9035], ["O", 0.5358, 0.8338, 0.9047], ["O", 0.9002, 0.1195, 0.7997], ["O", 0.923, 0.9212, 0.8749], ["O", 0.852, 0.6978, 0.6341], ["La", 0.4469, 0.6674, 0.783], ["Nb", 0.2156, 0.1871, 0.9394], ["O", 0.2558, 0.7233, 0.914], ["Nb", 0.2513, 0.4756, 0.7148], ["Nb", 0.0972, 0.6796, 0.933], ["O", 0.6849, 0.6436, 0.9112], ["O", 0.2566, 0.6663, 0.8125]]}, "structure_after_r2scan": {"lattice_angstrom": [[9.567, 5.524, 0.0], [-9.567, 5.524, 0.0], [0.0, 0.0, 47.098]], "sites_fractional": [["Ga", 0.0024, 0.501, 0.5955], ["Ga", 0.1687, 0.8336, 0.5957], ["Ga", 0.0023, 0.0006, 0.596], ["Ga", 0.1658, 0.3324, 0.5947], ["Ga", 0.3361, 0.6685, 0.5971], ["Ga", 0.3319, 0.169, 0.5966], ["Ga", 0.5013, 0.5009, 0.5968], ["Ga", 0.6666, 0.8349, 0.5967], ["Ga", 0.5027, 0.0036, 0.5968], ["Ga", 0.6693, 0.3363, 0.5944], ["Ga", 0.8346, 0.6691, 0.5954], ["Ga", 0.8327, 0.1693, 0.5947], ["N", 0.1701, 0.6677, 0.5827], ["N", 0.3349, 0.0028, 0.5833], ["N", 0.1659, 0.1667, 0.5816], ["N", 0.3342, 0.5001, 0.5829], ["N", 0.5009, 0.8367, 0.5827], ["N", 0.5002, 0.335, 0.5828], ["N", 0.667, 0.6677, 0.5826], ["N", 0.8344, 0.0009, 0.5833], ["N", 0.6665, 0.1684, 0.5812], ["N", 0.8369, 0.5036, 0.5822], ["N", 0.0024, 0.8349, 0.5817], ["N", 0.0009, 0.3343, 0.5812], ["Ga", 0.1675, 0.6669, 0.541], ["Ga", 0.3339, 0.0006, 0.5413], ["Ga", 0.1664, 0.1664, 0.5406], ["Ga", 0.3336, 0.5003, 0.5411], ["Ga", 0.5001, 0.834, 0.5412], ["Ga", 0.4996, 0.3337, 0.541], ["Ga", 0.6666, 0.6668, 0.541], ["Ga", 0.8335, 0.9998, 0.5412], ["Ga", 0.6663, 0.1664, 0.5403], ["Ga", 0.8342, 0.5008, 0.5407], ["Ga", 0.0005, 0.8337, 0.5406], ["Ga", 0.0001, 0.3334, 0.5403], ["N", 0.0, 0.5, 0.527], ["N", 0.1667, 0.8333, 0.527], ["N", 0.0, 0.0, 0.527], ["N", 0.1667, 0.3333, 0.527], ["N", 0.3333, 0.6667, 0.527], ["N", 0.3333, 0.1667, 0.527], ["N", 0.5, 0.5, 0.527], ["N", 0.6667, 0.8333, 0.527], ["N", 0.5, 0.0, 0.527], ["N", 0.6667, 0.3333, 0.527], ["N", 0.8333, 0.6667, 0.527], ["N", 0.8333, 0.1667, 0.527], ["Ga", 0.0, 0.5, 0.4854], ["Ga", 0.1667, 0.8333, 0.4854], ["Ga", 0.0, 0.0, 0.4854], ["Ga", 0.1667, 0.3333, 0.4854], ["Ga", 0.3333, 0.6667, 0.4854], ["Ga", 0.3333, 0.1667, 0.4854], ["Ga", 0.5, 0.5, 0.4854], ["Ga", 0.6667, 0.8333, 0.4854], ["Ga", 0.5, 0.0, 0.4854], ["Ga", 0.6667, 0.3333, 0.4854], ["Ga", 0.8333, 0.6667, 0.4854], ["Ga", 0.8333, 0.1667, 0.4854], ["N", 0.1667, 0.6667, 0.4718], ["N", 0.3333, 1.0, 0.4718], ["N", 0.1667, 0.1667, 0.4718], ["N", 0.3333, 0.5, 0.4718], ["N", 0.5, 0.8333, 0.4718], ["N", 0.5, 0.3333, 0.4718], ["N", 0.6667, 0.6667, 0.4718], ["N", 0.8333, 1.0, 0.4718], ["N", 0.6667, 0.1667, 0.4718], ["N", 0.8333, 0.5, 0.4718], ["N", 0.0, 0.8333, 0.4718], ["N", 1.0, 0.3333, 0.4718], ["Ga", 0.1667, 0.6667, 0.4303], ["Ga", 0.3333, 1.0, 0.4303], ["Ga", 0.1667, 0.1667, 0.4303], ["Ga", 0.3333, 0.5, 0.4303], ["Ga", 0.5, 0.8333, 0.4303], ["Ga", 0.5, 0.3333, 0.4303], ["Ga", 0.6667, 0.6667, 0.4303], ["Ga", 0.8333, 1.0, 0.4303], ["Ga", 0.6667, 0.1667, 0.4303], ["Ga", 0.8333, 0.5, 0.4303], ["Ga", 0.0, 0.8333, 0.4303], ["Ga", 1.0, 0.3333, 0.4303], ["N", 0.0, 0.5, 0.4167], ["N", 0.1667, 0.8333, 0.4167], ["N", 0.0, 0.0, 0.4167], ["N", 0.1667, 0.3333, 0.4167], ["N", 0.3333, 0.6667, 0.4167], ["N", 0.3333, 0.1667, 0.4167], ["N", 0.5, 0.5, 0.4167], ["N", 0.6667, 0.8333, 0.4167], ["N", 0.5, 0.0, 0.4167], ["N", 0.6667, 0.3333, 0.4167], ["N", 0.8333, 0.6667, 0.4167], ["N", 0.8333, 0.1667, 0.4167], ["Ga", 0.0, 0.5, 0.3752], ["Ga", 0.1667, 0.8333, 0.3752], ["Ga", 0.0, 0.0, 0.3752], ["Ga", 0.1667, 0.3333, 0.3752], ["Ga", 0.3333, 0.6667, 0.3752], ["Ga", 0.3333, 0.1667, 0.3752], ["Ga", 0.5, 0.5, 0.3752], ["Ga", 0.6667, 0.8333, 0.3752], ["Ga", 0.5, 0.0, 0.3752], ["Ga", 0.6667, 0.3333, 0.3752], ["Ga", 0.8333, 0.6667, 0.3752], ["Ga", 0.8333, 0.1667, 0.3752], ["N", 0.1667, 0.6667, 0.3616], ["N", 0.3333, 1.0, 0.3616], ["N", 0.1667, 0.1667, 0.3616], ["N", 0.3333, 0.5, 0.3616], ["N", 0.5, 0.8333, 0.3616], ["N", 0.5, 0.3333, 0.3616], ["N", 0.6667, 0.6667, 0.3616], ["N", 0.8333, 1.0, 0.3616], ["N", 0.6667, 0.1667, 0.3616], ["N", 0.8333, 0.5, 0.3616], ["N", 0.0, 0.8333, 0.3616], ["N", 1.0, 0.3333, 0.3616], ["H", 0.3333, 1.0, 0.3399], ["H", 0.1667, 0.1667, 0.3399], ["H", 0.3333, 0.5, 0.3399], ["H", 0.5, 0.8333, 0.3399], ["H", 0.6667, 0.6667, 0.3399], ["H", 0.6667, 0.1667, 0.3399], ["H", 0.8333, 0.5, 0.3399], ["H", 0.0, 0.8333, 0.3399], ["H", 1.0, 0.3333, 0.3399], ["Ga", 0.9964, 0.4966, 0.9976], ["Ga", 0.1645, 0.8302, 0.9989], ["Ga", 0.004, 0.0029, 0.9991], ["Ga", 0.1661, 0.3288, 0.9982], ["Ga", 0.3326, 0.6633, 0.0004], ["Ga", 0.3342, 0.1643, 0.0011], ["Ga", 0.4971, 0.4966, 0.0012], ["Ga", 0.6678, 0.8323, 0.9997], ["Ga", 0.4981, 0.9966, 0.9999], ["Ga", 0.6667, 0.3323, 0.0023], ["Ga", 0.8322, 0.6654, 0.0014], ["Ga", 0.8309, 0.1667, 0.9988], ["N", 0.1638, 0.6623, 0.0125], ["N", 0.3312, 0.9951, 0.0132], ["N", 0.1683, 0.1662, 0.0142], ["N", 0.33, 0.4956, 0.0133], ["N", 0.5008, 0.8311, 0.0139], ["N", 0.4994, 0.3309, 0.0145], ["N", 0.665, 0.6658, 0.0139], ["N", 0.8346, 0.0014, 0.0122], ["N", 0.6643, 0.1634, 0.0137], ["N", 0.8356, 0.5003, 0.0141], ["N", 0.9996, 0.8335, 0.0131], ["N", 0.9999, 0.3324, 0.0119], ["Ga", 0.1658, 0.6658, 0.0544], ["Ga", 0.333, 0.999, 0.0549], ["Ga", 0.1667, 0.167, 0.0551], ["Ga", 0.3322, 0.499, 0.0549], ["Ga", 0.5003, 0.8331, 0.055], ["Ga", 0.4996, 0.3329, 0.0556], ["Ga", 0.6664, 0.6669, 0.0552], ["Ga", 0.8337, 0.0005, 0.0544], ["Ga", 0.6664, 0.1657, 0.0551], ["Ga", 0.8347, 0.5005, 0.0553], ["Ga", 0.0004, 0.834, 0.0547], ["Ga", 0.0005, 0.3337, 0.0541], ["N", 0.0, 0.5, 0.0687], ["N", 0.1667, 0.8333, 0.0687], ["N", 0.0, 0.0, 0.0687], ["N", 0.1667, 0.3333, 0.0687], ["N", 0.3333, 0.6667, 0.0687], ["N", 0.3333, 0.1667, 0.0687], ["N", 0.5, 0.5, 0.0687], ["N", 0.6667, 0.8333, 0.0687], ["N", 0.5, 0.0, 0.0687], ["N", 0.6667, 0.3333, 0.0687], ["N", 0.8333, 0.6667, 0.0687], ["N", 0.8333, 0.1667, 0.0687], ["Ga", 0.0, 0.5, 0.1103], ["Ga", 0.1667, 0.8333, 0.1103], ["Ga", 0.0, 0.0, 0.1103], ["Ga", 0.1667, 0.3333, 0.1103], ["Ga", 0.3333, 0.6667, 0.1103], ["Ga", 0.3333, 0.1667, 0.1103], ["Ga", 0.5, 0.5, 0.1103], ["Ga", 0.6667, 0.8333, 0.1103], ["Ga", 0.5, 0.0, 0.1103], ["Ga", 0.6667, 0.3333, 0.1103], ["Ga", 0.8333, 0.6667, 0.1103], ["Ga", 0.8333, 0.1667, 0.1103], ["N", 0.1667, 0.6667, 0.1239], ["N", 0.3333, 1.0, 0.1239], ["N", 0.1667, 0.1667, 0.1239], ["N", 0.3333, 0.5, 0.1239], ["N", 0.5, 0.8333, 0.1239], ["N", 0.5, 0.3333, 0.1239], ["N", 0.6667, 0.6667, 0.1239], ["N", 0.8333, 1.0, 0.1239], ["N", 0.6667, 0.1667, 0.1239], ["N", 0.8333, 0.5, 0.1239], ["N", 0.0, 0.8333, 0.1239], ["N", 1.0, 0.3333, 0.1239], ["Ga", 0.1667, 0.6667, 0.1654], ["Ga", 0.3333, 1.0, 0.1654], ["Ga", 0.1667, 0.1667, 0.1654], ["Ga", 0.3333, 0.5, 0.1654], ["Ga", 0.5, 0.8333, 0.1654], ["Ga", 0.5, 0.3333, 0.1654], ["Ga", 0.6667, 0.6667, 0.1654], ["Ga", 0.8333, 1.0, 0.1654], ["Ga", 0.6667, 0.1667, 0.1654], ["Ga", 0.8333, 0.5, 0.1654], ["Ga", 0.0, 0.8333, 0.1654], ["Ga", 1.0, 0.3333, 0.1654], ["N", 0.0, 0.5, 0.179], ["N", 0.1667, 0.8333, 0.179], ["N", 0.0, 0.0, 0.179], ["N", 0.1667, 0.3333, 0.179], ["N", 0.3333, 0.6667, 0.179], ["N", 0.3333, 0.1667, 0.179], ["N", 0.5, 0.5, 0.179], ["N", 0.6667, 0.8333, 0.179], ["N", 0.5, 0.0, 0.179], ["N", 0.6667, 0.3333, 0.179], ["N", 0.8333, 0.6667, 0.179], ["N", 0.8333, 0.1667, 0.179], ["Ga", 0.0, 0.5, 0.2206], ["Ga", 0.1667, 0.8333, 0.2206], ["Ga", 0.0, 0.0, 0.2206], ["Ga", 0.1667, 0.3333, 0.2206], ["Ga", 0.3333, 0.6667, 0.2206], ["Ga", 0.3333, 0.1667, 0.2206], ["Ga", 0.5, 0.5, 0.2206], ["Ga", 0.6667, 0.8333, 0.2206], ["Ga", 0.5, 0.0, 0.2206], ["Ga", 0.6667, 0.3333, 0.2206], ["Ga", 0.8333, 0.6667, 0.2206], ["Ga", 0.8333, 0.1667, 0.2206], ["N", 0.1667, 0.6667, 0.2342], ["N", 0.3333, 1.0, 0.2342], ["N", 0.1667, 0.1667, 0.2342], ["N", 0.3333, 0.5, 0.2342], ["N", 0.5, 0.8333, 0.2342], ["N", 0.5, 0.3333, 0.2342], ["N", 0.6667, 0.6667, 0.2342], ["N", 0.8333, 1.0, 0.2342], ["N", 0.6667, 0.1667, 0.2342], ["N", 0.8333, 0.5, 0.2342], ["N", 0.0, 0.8333, 0.2342], ["N", 1.0, 0.3333, 0.2342], ["H", 0.3333, 1.0, 0.2558], ["H", 0.1667, 0.1667, 0.2558], ["H", 0.3333, 0.5, 0.2558], ["H", 0.5, 0.8333, 0.2558], ["H", 0.6667, 0.6667, 0.2558], ["H", 0.6667, 0.1667, 0.2558], ["H", 0.8333, 0.5, 0.2558], ["H", 0.0, 0.8333, 0.2558], ["H", 1.0, 0.3333, 0.2558], ["O", 0.1262, 0.0472, 0.9091], ["O", 0.9515, 0.6806, 0.9107], ["O", 0.0262, 0.0184, 0.9603], ["La", 0.7623, 0.9062, 0.829], ["Nb", 0.5093, 0.6669, 0.6554], ["Nb", 0.3379, 0.2438, 0.7655], ["O", 0.8261, 0.1915, 0.6335], ["O", 0.0675, 0.2449, 0.7316], ["Nb", 0.0417, 0.5263, 0.8183], ["Nb", 0.5364, 0.3505, 0.8174], ["Nb", 0.6469, 0.1939, 0.6563], ["O", 0.1553, 0.8221, 0.6351], ["O", 0.7534, 0.6855, 0.8393], ["O", 0.2131, 0.0777, 0.7445], ["O", 0.649, 0.8186, 0.6356], ["O", 0.7819, 0.7664, 0.7866], ["O", 0.5043, 0.9785, 0.8551], ["O", 0.6374, 0.6997, 0.6891], ["O", 0.9933, 0.636, 0.7868], ["Nb", 0.1795, 0.1738, 0.6621], ["Nb", 0.9851, 0.3276, 0.8687], ["O", 0.2901, 0.3128, 0.6874], ["O", 0.8363, 0.1964, 0.747], ["La", 0.55, 0.4188, 0.7049], ["La", 0.7688, 0.5424, 0.873], ["Nb", 0.0112, 0.8262, 0.6537], ["O", 0.013, 0.4781, 0.6341], ["O", 0.1457, 0.8047, 0.96], ["O", 0.1769, 0.267, 0.7813], ["O", 0.5328, 0.766, 0.8229], ["O", 0.4967, 0.9751, 0.9609], ["O", 0.7751, 0.9741, 0.7103], ["Nb", 0.102, 0.9659, 0.8583], ["Nb", 0.8646, 0.6939, 0.8078], ["Nb", 0.7677, 0.2909, 0.9346], ["O", 0.8136, 0.2429, 0.683], ["O", 0.5714, 0.7595, 0.7482], ["O", 0.0827, 0.416, 0.6899], ["Nb", 0.9973, 0.24, 0.7731], ["La", 0.3402, 0.7304, 0.8642], ["O", 0.1667, 0.3004, 0.9595], ["O", 0.35, 0.6707, 0.9614], ["O", 0.3281, 0.1524, 0.9619], ["O", 0.5541, 0.2219, 0.6846], ["O", 0.1354, 0.7866, 0.7381], ["O", 0.2167, 0.5678, 0.7407], ["O", 0.7132, 0.471, 0.8055], ["O", 0.3427, 0.5088, 0.8644], ["O", 0.6641, 0.8352, 0.9595], ["Nb", 0.0554, 0.5914, 0.7504], ["O", 0.6337, 0.1408, 0.9128], ["O", 0.9416, 0.5962, 0.8387], ["O", 0.9836, 0.7641, 0.6909], ["O", 0.2328, 0.1627, 0.8517], ["O", 0.3574, 0.4165, 0.7402], ["O", 0.0234, 0.4295, 0.7797], ["Nb", 0.7102, 0.7675, 0.7266], ["O", 0.9783, 0.4929, 0.9572], ["O", 0.1511, 0.0143, 0.6844], ["O", 0.919, 0.4982, 0.728], ["O", 0.958, 0.3273, 0.828], ["O", 0.5012, 0.393, 0.855], ["O", 0.4909, 0.2864, 0.7443], ["O", 0.0137, 0.88, 0.8226], ["Nb", 0.6574, 0.5202, 0.941], ["O", 0.6858, 0.4044, 0.9143], ["O", 0.1355, 0.3048, 0.6341], ["O", 0.6768, 0.3412, 0.6335], ["Nb", 0.3174, 0.3394, 0.8731], ["O", 0.9235, 0.8812, 0.7355], ["O", 0.343, 0.3184, 0.9115], ["O", 0.5023, 0.4815, 0.9624], ["O", 0.4493, 0.4283, 0.7962], ["O", 0.8039, 0.126, 0.8642], ["Nb", 0.639, 0.1308, 0.8713], ["O", 0.4124, 0.1835, 0.7972], ["O", 0.6793, 0.3518, 0.9635], ["O", 0.6979, 0.5999, 0.734], ["O", 0.5081, 0.5196, 0.6366], ["O", 0.3742, 0.5813, 0.6903], ["O", 0.657, 0.283, 0.8516], ["O", 0.3079, 0.185, 0.6348], ["Nb", 0.8841, 0.1608, 0.7111], ["O", 0.813, 0.6572, 0.9619], ["O", 0.3617, 0.6676, 0.6357], ["O", 0.814, 0.1933, 0.9601], ["La", 0.8948, 0.8652, 0.9231], ["O", 0.5246, 0.0356, 0.6356], ["O", 0.0985, 0.5177, 0.8612], ["Nb", 0.9945, 0.3291, 0.6554], ["Nb", 0.0893, 0.913, 0.722], ["O", 0.1074, 0.2747, 0.8798], ["O", 0.003, 0.1614, 0.6762], ["Nb", 0.4991, 0.8245, 0.9436], ["O", 0.1872, 0.8713, 0.8671], ["O", 0.0208, 0.992, 0.6355], ["O", 0.8943, 0.3573, 0.9017], ["O", 0.5078, 0.8248, 0.9053], ["O", 0.8933, 0.0878, 0.7945], ["O", 0.9194, 0.9034, 0.8737], ["O", 0.8569, 0.6922, 0.6343], ["La", 0.4261, 0.6289, 0.7862], ["Nb", 0.2057, 0.1752, 0.9395], ["O", 0.214, 0.6757, 0.9109], ["Nb", 0.2448, 0.4505, 0.7142], ["Nb", 0.0778, 0.6604, 0.9335], ["O", 0.6759, 0.6386, 0.9118], ["O", 0.2318, 0.6385, 0.8139]]}, "definitions": "The barrier for holes is the channel's valence edge less the insulator's, and that for electrons is the insulator's conduction edge less the channel's. By our own rule, the glass's valence edge passes over one filled level for every 20 anions, which in oxides usually puts it 0.2 to 0.7 eV under the highest, and with nitrogen can put it further. Its conduction edge passes over up to as many empty levels that are spread over fewer than ten atoms.", "run_times": ["r²SCAN and HSE06 on the channel's crystal (4 atoms): 11 s on 16 vCPUs (Intel Xeon).", "melt, quench and vibrations of the glass with PET-MAD, 6 runs (99 atoms): 1,762 to 2,413 s each on 4 vCPUs (AMD EPYC).", "r²SCAN relaxation of the glass in the DFT code, 6 runs (99 atoms): 190 to 1,430 s each on 16 vCPUs (Intel Xeon).", "levels of the glass in the DFT code, once with HSE06 and twice with dielectric-dependent PBE0, 6 runs (99 atoms): 485 to 938 s each on 16 vCPUs (Intel Xeon).", "melt and quench of the insulator on the channel with PET-MAD, 10 runs (276 atoms): 1,165 to 1,788 s each on 16 vCPUs (AMD EPYC).", "r²SCAN relaxation of the stack in the DFT code, 10 runs (366 atoms): 422 to 1,496 s each on 16 vCPUs (Intel Xeon)."]}